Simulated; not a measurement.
{"formula": "Sc2S2ICl", "space_group": "Pmm2", "property": "band gap", "method": {"name": "HSE06, without phonons or spin–orbit coupling, but for the values that name the coupling", "program": "dft", "known_error": "In our tests on 150 semiconductors to which it gave 1 to 4 eV, HSE06 missed the measured gap by 0.3 eV on average, and was up to about 1 eV too narrow in ionic ones."}, "notes": ["HSE06's band edges were sought on its k-mesh, at points where the ground state's bands lie at or near their edges, and where its own levels pointed to a narrower gap. So a place that symmetry doesn't fix is usually taken from those bands, and is only rough.", "The change that spin–orbit coupling makes to the gap is from HSE06 made self-consistent with it.", "In our tests on 16 gaps under 4 eV, HSE06 with the coupling was 0.2 eV narrower than measured on average, and it can be 1 eV narrower in an ionic crystal.", "Coordinates of k are in the reciprocal axes of the conventional cell."], "values": {"band_gap_eV": 2.59, "gap_type": "indirect", "valence_top_at": "Γ", "conduction_bottom_at": "near k = (0.5, 0.08, 0.02)", "least_direct_gap_eV": 2.67, "least_direct_gap_at": "Γ", "band_gap_with_spin_orbit_eV": 2.48, "least_direct_gap_with_spin_orbit_eV": 2.56}, "structure": {"cell": {"a": 3.788, "b": 5.084, "c": 8.148}, "sites": [["Sc", "1a", 0, 0, 0], ["Sc", "1d", 0.5, 0.5, 0.2504], ["S", "1b", 0, 0.5, 0.0368], ["S", "1c", 0.5, 0, 0.2163], ["I", "1b", 0, 0.5, 0.5123], ["Cl", "1c", 0.5, 0, 0.7955]], "relaxed_in": "r²SCAN+rVV10", "starting_structure": "a calculated one, made by putting other elements into a structure from the Materials Project or the Crystallography Open Database and relaxing it with the learned potential PET-OMat"}, "ground_state": {"method": "r²SCAN+rVV10", "program": "dft", "energy_above_hull_meV_per_atom": 9, "band_gap_eV": 1.92, "band_gap_with_spin_orbit_eV": 1.82, "magnetic_order": "none"}, "run_times": {"this_property": ["HSE06 single point with band energies, 2 runs (6 atoms): 9 s (64 k-points, bands at 1 k-point) and 10 s (30 k-points, bands at 2 k-points) on 16 vCPUs (AMD EPYC).", "HSE06+SOC single point with band energies (6 atoms, 30 k-points, bands at 2 k-points): 36 s on 16 vCPUs (AMD EPYC).", "Together these used 15 vCPU-minutes."]}}